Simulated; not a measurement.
{"formula": "YbS", "space_group": "Fm-3m", "property": "the gap and the moments in HISS, a hybrid with two range separations", "method": {"name": "a middle-range hybrid, starting from the crystal as relaxed in r²SCAN", "program": "our DFT code", "run_in": "HISS", "in_general": "HISS has exact exchange only at middle range (Lucero et al., 2012). Spin–orbit coupling and zero-point motion are left out. Allowing for those, in our tests it usually beat HSE06 in main-group semiconductors above 1.5 eV (tetrahedral ones mostly within 0.3), copper and silver halides, and wide-gap ionic crystals, though there it stays too narrow. Narrower gaps were too wide, and transition-metal oxides' by up to 3 eV. Our DFT code gives the levels and the moments, and our own scripts find the band edges among them.", "caveats": ["With divalent ytterbium a hybrid's gap can depend on the code. In HSE06, on the same structures of YbS, YbSe and YbTe, VASP's gap was narrower than that of our DFT code by 12 to 17%, which is about 0.1 eV. In those DFT code is probably nearer to HSE06's own result, since its all-electron and PAW gaps differed by 1% in YbSe, though no independent code has confirmed that. YbB₆ went the other way, with a small gap in VASP and none in our DFT code.", "The authors of HISS fitted its three parameters partly to the band gaps of a small set of solids, and this crystal may have been among them."]}, "notes": ["Our DFT code calculated the crystal as relaxed in r²SCAN, with no atom moved, in HISS, which has exact exchange only at middle range, on PBE: at most 36%, where two electrons are 0.8 Å apart, and none where they meet or are far apart."], "structure": {"cell": {"a": 5.558}, "sites": [["Yb", "4a", 0, 0, 0], ["S", "4b", 0.5, 0.5, 0.5]], "relaxed_in": "r²SCAN", "starting_structure": "a measured one from the Crystallography Open Database"}, "values": {"band_gap_by_HISS_in_eV": 1.13, "excess_of_the_least_direct_gap_over_the_band_gap_by_HISS_in_eV": 0.29}, "notes_on_the_results": {"notes": ["Band gap (HISS): 1.13 eV, indirect, from Γ to X. The least direct gap is 1.42 eV, at X.", "Band gap (r²SCAN): none, as the valence and conduction bands overlap, by at least 0.14 eV. The density of states at the Fermi level, averaged over about 0.1 eV, is 0.51 per eV per atom. But r²SCAN puts ytterbium's filled 4f states too high, which often closes a gap. The electrons here nearly fill whole bands, so the real crystal may well be a semiconductor."]}, "run_times": {"this_calculation": ["Our DFT code, HISS single point with band energies, 2 runs (2 atoms, 7×7×7 k-mesh): 24 s (bands at 4 k-points) and 36 s (bands at 3 k-points) on 16 vCPUs (Intel Xeon)."]}}